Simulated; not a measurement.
{"material": "amorphous SiO₂/largely crystalline HfO₂ with an oxide layer of 75% Gd and 25% Ca", "family": "dipole layers between amorphous silica and largely crystalline hafnia", "design": {"dopant": "Gd", "codopant": "Ca", "share": 25}, "added_cations_1e14_per_cm2": {"Ca": 1.81, "Gd": 5.44}, "method": "Learned potentials made this structure. NEP89 quenched the two films, and PET-MAD relaxed them, and then, with every mass set to 25 u, melted the middle of the stack at 5000 K, held it at 3200 K for 4.5 ps, cooled it to 1400 K in 9 ps and then to 100 K, and relaxed it. r²SCAN in VASP at 420 eV (PAW, Γ point, dipole correction) then relaxed it for up to 12 steps, towards 0.12 eV/Å. Atoms tagged 0 stayed where the potentials put them, and those tagged 2 moved as one body. A threshold shift is the vacuum step of a blank, which is the same stack with a layer of HfO₂, less this stack's. The learned potential is poor for open 4f shells, so it melted Y in place of Gd, and only the DFT relaxation tells the two apart. There Gd is trivalent, with its 4f electrons held in the core, so their levels are left out of the gap. Our DFT code has no PAW file of Eu, Gd or Yb with 4f in the core, so VASP calculated these cells. The undoped ones are our DFT code's.", "check_against_measurements": "This method missed its check: for six elements, differences between mean shifts were 0.32 V off, where 0.25 was allowed and predicting no change gives 0.44. That supports a large change's direction, and not its size. The other quantities are unchecked. No measured shift was compared for Ca. Measured with Gd alone, in other stacks: about −0.35 V from a cap of unknown dose, though +0.11 V without the gate's silicon overlayer (Caraveo-Frescas et al., Applied Physics Letters, 2012).", "limits": "There is no silicon channel, gate metal or fixed charge, and the layer was put at the interface by hand. The potentials have no explicit long-range electrostatics. PET-MAD's energies favour large dipoles more than r²SCAN's do, so it probably exaggerates differences between layers. The slab's free faces can set its gap. The melt's height is fixed by an assumed volume for each oxide, which the added thickness mostly repeats.", "note": "This is one small glass. Its step scatters from glass to glass by 0.6 to 1.2 V, depending on the layer, so only the mean of many is a prediction. A state's shares are of its weight inside VASP's PAW spheres, and another division would give other shares.", "zero_of_the_shifts": "The blank only adds HfO₂ to HfO₂, which should shift nothing, yet its vacuum step lies 0.26 ± 0.05 V from that of the stack with no layer, for an unknown cause. So the zero of these shifts is unsure by about that much, and those from the blank were mostly more negative than the measured ones.", "threshold_shift_of_all_cells_V": {"mean": -0.67, "standard_error": 0.079, "cells": 127, "mean_from_the_stack_with_no_layer": -0.409}, "r2SCAN": {"vacuum_step_hafnia_less_silica_eV": -1.619, "slab_gap_eV": 4.34, "highest_filled_state_shares": {"Si": 0.0, "O": 0.91, "Hf": 0.05, "Gd": 0.03, "Ca": 0.0}, "lowest_empty_state_shares": {"Si": 0.0, "O": 0.14, "Hf": 0.86, "Gd": 0.0, "Ca": 0.0}, "threshold_shift_V": -0.686, "largest_force_left_eV_per_angstrom": 0.091, "dopants": {"Ca": {"effective_coordination_number": 4.35, "oxygen_bond_angstrom": 2.337, "share_of_its_oxygens_on_Si": 0.86, "share_of_its_oxygens_on_Hf": 0.43}, "Gd": {"effective_coordination_number": 5.81, "oxygen_bond_angstrom": 2.307, "share_of_its_oxygens_on_Si": 0.42, "share_of_its_oxygens_on_Hf": 0.73}}, "Si_O_Si_bridges": 41, "oxygens_on_one_Si": 14, "O_O_bonds": 0}, "structure_from_the_learned_potentials": {"cell_angstrom": [10.5, 10.5, 29.0], "elements": "Si O Si Si Si O O Si O O Si O O O O O Si O Si O O O O Si O Si Si O O O O Si O O O Si Si Si O O O Si Si Si Si O Si O O O O O O Si O O Si O O O O O O O O O Si O O Si O O Hf Hf O O O O Hf O Hf O O O O O O O Hf O O O O Hf Hf O O O Hf Hf O O Hf Hf O O O Hf O O O O O O O Hf Hf O Hf O O O O O O O O Hf O Hf O Hf Hf O O Hf O Hf O Hf O Hf Hf O Gd O Ca O Gd O Gd Gd O Ca Gd O O Gd O O O O O", "tags": "0001010000011000011101010110001101000011101101101010110000110100111010112122212111221112112122221221222122112211222122111122111212112112212211111111111111111111111", "positions_angstrom": [[4.517, 4.554, 6.134], [3.075, 4.313, 6.827], [4.161, 9.939, 6.151], [6.326, 5.088, 12.903], [8.043, 7.101, 6.216], [4.561, 0.58, 10.038], [4.951, 3.144, 5.477], [3.866, 0.668, 8.632], [1.1, 3.578, 8.494], [8.564, 9.489, 8.582], [5.426, 1.963, 6.494], [10.182, 8.291, 10.426], [9.567, 5.895, 11.863], [9.339, 2.092, 8.222], [1.422, 2.11, 6.386], [8.844, 5.83, 5.62], [1.598, 0.598, 6.967], [6.328, 5.38, 14.457], [3.98, 3.007, 13.244], [9.033, 10.466, 11.149], [9.036, 8.365, 6.278], [6.455, 6.489, 12.126], [6.899, 2.22, 7.06], [9.811, 0.349, 12.534], [2.257, 0.732, 8.446], [6.207, 7.336, 10.767], [8.865, 9.121, 10.147], [7.51, 6.721, 7.714], [4.508, 1.939, 7.848], [8.569, 0.456, 6.325], [2.598, 7.394, 12.246], [0.147, 9.018, 14.874], [5.689, 4.797, 7.241], [4.259, 9.99, 15.884], [2.621, 10.382, 5.932], [6.006, 6.187, 8.013], [9.541, 4.578, 6.336], [8.461, 1.982, 6.841], [0.615, 1.324, 12.463], [5.93, 6.23, 9.617], [0.562, 7.463, 14.675], [9.264, 9.726, 7.115], [4.625, 8.62, 15.14], [3.769, 8.441, 12.167], [1.624, 3.633, 6.941], [2.376, 3.297, 13.54], [0.857, 2.611, 13.488], [5.227, 0.574, 5.679], [3.281, 9.977, 11.985], [0.638, 4.596, 6.076], [4.949, 4.224, 12.634], [5.017, 7.252, 7.292], [10.22, 3.669, 13.01], [4.451, 0.56, 11.633], [9.304, 4.631, 7.969], [4.519, 5.859, 5.143], [5.155, 7.275, 5.666], [0.322, 10.137, 7.16], [7.637, 4.13, 12.362], [5.882, 0.308, 12.323], [6.736, 7.377, 5.282], [8.699, 0.927, 13.561], [4.384, 8.617, 5.244], [4.37, 9.854, 7.79], [9.35, 9.387, 15.781], [9.594, 3.61, 10.43], [9.272, 4.357, 11.87], [8.979, 3.137, 5.819], [4.847, 8.169, 10.976], [10.008, 3.449, 8.854], [3.738, 7.414, 15.718], [7.471, 8.36, 10.666], [3.681, 2.859, 22.337], [1.741, 6.671, 19.696], [8.924, 1.448, 21.852], [3.683, 1.487, 23.811], [1.934, 3.977, 22.035], [0.264, 2.664, 20.218], [0.182, 2.862, 22.332], [8.947, 3.129, 18.365], [5.243, 1.24, 19.759], [1.864, 2.529, 18.219], [5.43, 1.448, 21.851], [3.679, 6.747, 23.782], [3.497, 2.098, 16.491], [10.26, 9.39, 13.239], [7.135, 7.91, 20.202], [1.936, 9.234, 22.023], [5.635, 6.522, 19.717], [2.076, 10.398, 18.043], [7.182, 4.308, 23.856], [10.443, 5.499, 19.543], [3.678, 4.305, 23.857], [0.185, 8.117, 22.303], [5.43, 5.455, 23.421], [8.93, 3.974, 22.04], [8.382, 0.11, 18.353], [3.688, 9.543, 23.841], [8.934, 0.192, 23.429], [1.921, 1.136, 19.773], [5.43, 3.975, 22.045], [0.184, 4.307, 23.85], [7.184, 8.114, 22.307], [1.724, 1.138, 16.421], [0.181, 6.747, 23.775], [5.427, 6.702, 21.829], [3.67, 10.472, 20.012], [7.012, 3.803, 18.245], [5.439, 9.232, 22.026], [1.934, 6.707, 21.825], [4.92, 2.314, 14.375], [3.871, 4.932, 16.424], [7.179, 1.489, 23.813], [0.186, 9.545, 23.841], [0.184, 1.488, 23.802], [9.078, 1.469, 19.656], [3.686, 8.114, 22.305], [7.179, 6.747, 23.784], [3.625, 3.657, 17.994], [5.089, 4.792, 18.922], [0.162, 7.946, 20.177], [0.554, 4.648, 16.607], [8.926, 6.703, 21.826], [7.188, 9.544, 23.847], [7.432, 5.339, 19.678], [2.284, 5.009, 18.755], [10.45, 1.121, 17.355], [1.933, 5.455, 23.414], [5.505, 7.498, 17.937], [7.179, 2.861, 22.338], [7.127, 2.281, 20.104], [8.857, 6.776, 19.705], [8.931, 5.455, 23.416], [1.374, 9.909, 15.398], [3.685, 7.519, 20.04], [5.437, 0.193, 23.43], [1.938, 1.451, 21.85], [5.535, 6.092, 16.151], [8.934, 9.232, 22.024], [1.937, 0.193, 23.427], [5.569, 10.47, 18.128], [0.346, 3.925, 18.383], [5.427, 1.357, 16.268], [6.897, 0.14, 15.508], [0.468, 7.419, 12.206], [0.523, 2.088, 14.978], [6.846, 2.084, 13.182], [6.171, 8.062, 15.453], [3.771, 9.046, 18.247], [8.892, 7.793, 18.029], [7.208, 9.034, 17.319], [8.836, 1.286, 15.949], [7.107, 2.582, 16.377], [7.097, 9.358, 13.606], [10.476, 9.376, 18.166], [3.685, 2.564, 20.116], [7.059, 5.323, 17.038], [1.858, 6.26, 16.174], [4.702, 8.559, 13.525], [0.159, 0.148, 19.949], [1.749, 7.666, 17.925], [5.364, 2.48, 18.104], [3.878, 2.022, 11.979]]}, "structure_after_r2SCAN": {"cell_angstrom": [10.5, 10.5, 29.0], "elements": "Si O Si Si Si O O Si O O Si O O O O O Si O Si O O O O Si O Si Si O O O O Si O O O Si Si Si O O O Si Si Si Si O Si O O O O O O Si O O Si O O O O O O O O O Si O O Si O O Hf Hf O O O O Hf O Hf O O O O O O O Hf O O O O Hf Hf O O O Hf Hf O O Hf Hf O O O Hf O O O O O O O Hf Hf O Hf O O O O O O O O Hf O Hf O Hf Hf O O Hf O Hf O Hf O Hf Hf O Gd O Ca O Gd O Gd Gd O Ca Gd O O Gd O O O O O", "tags": "0001010000011000011101010110001101000011101101101010110000110100111010112122212111221112112122221221222122112211222122111122111212112112212211111111111111111111111", "positions_angstrom": [[4.517, 4.554, 6.134], [3.075, 4.313, 6.827], [4.161, 9.939, 6.151], [6.22, 4.903, 12.868], [8.043, 7.101, 6.216], [4.531, 0.548, 10.05], [4.951, 3.144, 5.477], [3.866, 0.668, 8.632], [1.1, 3.578, 8.494], [8.564, 9.489, 8.582], [5.426, 1.963, 6.494], [10.136, 8.191, 10.366], [9.41, 5.79, 11.913], [9.339, 2.092, 8.222], [1.422, 2.11, 6.386], [8.844, 5.83, 5.62], [1.598, 0.598, 6.967], [6.122, 5.18, 14.421], [3.853, 2.826, 13.24], [8.947, 10.359, 11.13], [9.036, 8.365, 6.278], [6.392, 6.325, 12.126], [6.899, 2.22, 7.06], [9.699, 0.218, 12.525], [2.257, 0.732, 8.446], [6.206, 7.196, 10.77], [8.818, 9.031, 10.123], [7.51, 6.721, 7.714], [4.508, 1.939, 7.848], [8.569, 0.456, 6.325], [2.56, 7.099, 12.075], [-0.059, 8.806, 14.834], [5.689, 4.797, 7.241], [4.064, 9.784, 15.815], [2.621, 10.382, 5.932], [6.006, 6.187, 8.013], [9.541, 4.578, 6.336], [8.461, 1.982, 6.841], [0.504, 1.192, 12.43], [5.938, 6.109, 9.606], [0.394, 7.266, 14.607], [9.264, 9.726, 7.115], [4.411, 8.395, 15.094], [3.684, 8.202, 12.064], [1.624, 3.633, 6.941], [2.261, 3.182, 13.536], [0.755, 2.462, 13.474], [5.227, 0.574, 5.679], [3.145, 9.721, 11.843], [0.638, 4.596, 6.076], [4.885, 3.967, 12.554], [5.017, 7.252, 7.292], [10.125, 3.536, 13.013], [4.304, 0.353, 11.624], [9.304, 4.631, 7.969], [4.519, 5.859, 5.143], [5.155, 7.275, 5.666], [0.322, 10.137, 7.16], [7.551, 3.963, 12.354], [5.711, 0.082, 12.357], [6.736, 7.377, 5.282], [8.573, 0.784, 13.544], [4.384, 8.617, 5.244], [4.37, 9.854, 7.79], [9.099, 9.13, 15.692], [9.57, 3.564, 10.425], [9.177, 4.239, 11.884], [8.979, 3.137, 5.819], [4.844, 8.026, 10.938], [10.008, 3.449, 8.854], [3.519, 7.211, 15.715], [7.452, 8.228, 10.648], [3.456, 2.554, 22.278], [1.508, 6.379, 19.654], [8.7, 1.143, 21.793], [3.459, 1.181, 23.753], [1.709, 3.672, 21.976], [0.056, 2.388, 20.167], [-0.042, 2.557, 22.274], [8.713, 2.887, 18.363], [5.021, 0.975, 19.713], [1.687, 2.27, 18.186], [5.205, 1.143, 21.792], [3.454, 6.441, 23.724], [3.301, 1.879, 16.439], [10.139, 9.249, 13.209], [6.922, 7.622, 20.155], [1.712, 8.928, 21.964], [5.422, 6.237, 19.678], [1.872, 10.176, 18.012], [6.957, 4.002, 23.797], [10.221, 5.225, 19.471], [3.454, 3.999, 23.798], [-0.04, 7.811, 22.244], [5.205, 5.15, 23.362], [8.705, 3.668, 21.982], [8.197, -0.148, 18.321], [3.463, 9.237, 23.782], [8.71, -0.113, 23.37], [1.719, 0.871, 19.734], [5.205, 3.669, 21.986], [-0.041, 4.002, 23.791], [6.96, 7.808, 22.249], [1.526, 0.939, 16.428], [-0.044, 6.441, 23.716], [5.202, 6.396, 21.77], [3.458, 10.209, 19.973], [6.781, 3.53, 18.229], [5.214, 8.926, 21.967], [1.709, 6.401, 21.766], [4.793, 2.144, 14.377], [3.666, 4.705, 16.413], [6.954, 1.183, 23.754], [-0.039, 9.239, 23.782], [-0.041, 1.182, 23.744], [8.873, 1.204, 19.61], [3.461, 7.809, 22.246], [6.954, 6.442, 23.725], [3.419, 3.412, 17.963], [4.858, 4.504, 18.939], [-0.063, 7.656, 20.137], [0.302, 4.349, 16.575], [8.701, 6.398, 21.767], [6.964, 9.238, 23.788], [7.21, 5.076, 19.625], [2.053, 4.736, 18.703], [10.249, 0.961, 17.355], [1.708, 5.15, 23.355], [5.299, 7.198, 17.899], [6.954, 2.555, 22.279], [6.902, 1.99, 20.066], [8.643, 6.491, 19.662], [8.707, 5.149, 23.357], [1.126, 9.681, 15.469], [3.46, 7.224, 19.999], [5.212, -0.113, 23.371], [1.713, 1.145, 21.791], [5.311, 5.86, 16.115], [8.709, 8.926, 21.965], [1.712, -0.113, 23.368], [5.365, 10.22, 18.093], [0.129, 3.629, 18.347], [5.223, 1.124, 16.237], [6.695, -0.079, 15.482], [0.416, 7.266, 12.136], [0.431, 1.88, 14.941], [6.691, 1.904, 13.11], [5.951, 7.822, 15.41], [3.545, 8.766, 18.192], [8.695, 7.487, 17.984], [7.007, 8.764, 17.288], [8.634, 1.098, 15.916], [6.889, 2.346, 16.383], [6.951, 9.127, 13.633], [10.282, 9.108, 18.115], [3.462, 2.287, 20.084], [6.78, 5.03, 17.01], [1.617, 5.987, 16.137], [4.502, 8.33, 13.484], [-0.047, -0.108, 19.904], [1.519, 7.388, 17.906], [5.134, 2.217, 18.073], [3.661, 1.765, 12.053]]}, "run_times": ["melt and quench of 2 cells with the learned potential PET-MAD, 64 runs (163 atoms): 2,271 to 5,568 s each on 4 vCPUs (AMD EPYC, Intel Xeon).", "r²SCAN relaxation in VASP, 127 runs (163 atoms): 936 to 10,244 s each on 16 vCPUs (AMD EPYC, Intel Xeon).", "HSE06 single point in VASP, 4 runs (163 atoms): 1,462 to 2,427 s each on 16 vCPUs (AMD EPYC, Intel Xeon)."]}